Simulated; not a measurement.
{"formula": "Ba3Br2F4", "space_group": "I4/mmm", "property": "effective masses", "method": {"name": "r²SCAN without spin–orbit coupling or phonons, as the bare bands' conductivity masses, averaged over each edge's carriers at 300 K", "program": "The DFT code and BoltzTraP2 26.3.1", "known_error": "In our tests against HSE06 with spin–orbit coupling, r²SCAN's mean masses were 8% off for the electrons of 12 semiconductors and 13% off for the holes of nine, which were mostly too light."}, "notes": ["A carrier's mass is the harmonic mean over directions.", "The distance to the next band is the least at one k-point, among the states within 0.1 eV of the edge.", "Spin–orbit coupling splits a degenerate valence top, and can make the holes' density-of-states mass lighter.", "Values are capped at 50 mₑ. A heavier mass is only rough, and the interpolation's noise can make it far too light.", "Coordinates of k are in the reciprocal axes of the conventional cell.", "The remaining notes are on the crystal's structure and ground state.", "The gap of a halide in r²SCAN is typically 25 to 35% too narrow, by our tests."], "values": {"electron_mass_mₑ": 0.61, "electron_masses_by_direction_mₑ": {"in the ab plane": 0.46, "along c": 1.7}, "electron_density_of_states_mass_mₑ": 0.68, "effective_density_of_conduction_states_at_300_K_per_cm3": 1.4e+19, "conduction_bottom_at": "zone-boundary point k = (0, 0, 1)", "distance_to_the_next_conduction_band_eV": 0.13, "hole_mass_mₑ": 2.4, "hole_masses_by_direction_mₑ": {"in the ab plane": 1.6, "along c": "over 50"}, "hole_density_of_states_mass_mₑ": 6.3, "effective_density_of_valence_states_at_300_K_per_cm3": 4e+20, "valence_top_at": "Γ", "distance_to_the_next_valence_band_eV": 0.0}, "structure": {"cell": {"a": 4.458, "c": 21.348}, "sites": [["Ba", "2a", 0, 0, 0], ["Ba", "4e", 0, 0, 0.3599], ["Br", "4e", 0, 0, 0.1973], ["F", "8g", 0, 0.5, 0.0705]], "relaxed_in": "r²SCAN", "starting_structure": "a calculated one, made by putting other elements into a structure from the Materials Project or the Crystallography Open Database and relaxing it with the learned potential PET-OMat"}, "ground_state": {"method": "r²SCAN", "program": "dft", "energy_above_hull_meV_per_atom": 5, "magnetic_order": "none"}, "notes_on_the_results": {"notes": ["The valence band comes within 0.02 eV of its top at the zone-boundary point k = (0, 0, 1) too.", "Holes, whose edge lies at Γ: 1.60 mₑ in the ab plane and over 250 along c, with a harmonic mean of 2.39. Their band comes within 0.02 eV of that edge at the zone-boundary point k = (0, 0, 1), where the gap counts as direct. Their density-of-states mass, with all bands and valleys, is 6.30 mₑ. Two bands meet at the edge, to within 5 meV."]}, "run_times": {"this_property": ["r²SCAN single point with band energies, 3 runs (9 atoms, 75 k-points): from 8 s (bands at 1 k-point) to 13 s (bands at 98 k-points) on 4 vCPUs (AMD EPYC), summing to 32 s.", "r²SCAN single point with band energies, 4 runs (9 atoms, 75 k-points): from 8 s (bands at 234 k-points) to 9 s (bands at 320 k-points) on 16 vCPUs (AMD EPYC), summing to 34 s.", "BoltzTraP2, band interpolation and Boltzmann transport (9 atoms, 5 bands, 484 irreducible k-points): 11 s on 4 vCPUs (Intel Xeon).", "Together these used 12 vCPU-minutes."]}}